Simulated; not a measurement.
{"material": "amorphous B₆₀C₁₇N₁₅H₈ at 2.468 g/cm³", "family": "covalent amorphous films", "design": {"base": "B", "second": "H", "second_percent": 8, "third": "N", "third_percent": 15, "fourth": "C", "fourth_percent": 17, "packing": 87}, "nominal_atomic_percent": {"B": 60.0, "C": 17.0, "H": 8.0, "N": 15.0}, "method": "Learned potentials (NEPs) cooled 6 melts of about 106 atoms (starting temperature 3700 to 4000 K) at 8.4 to 130 K/ps, at the design's density. Of several coolings of each, the amorphous one of lowest energy was annealed by the learned potential PET-MAD. The amorphous ones were 6 from NEP89. r²SCAN+rVV10 then relaxed each glass's atoms at 0 K. Springs hindered gas molecules from forming while it was hot, and where there is Si they also hinder any O from bonding to C or H. The density is an input. So fast a quench leaves far more dangling bonds than a real film has, and the composition may really crystallise or unmix. VASP then calculated the cells in r²SCAN+rVV10 at one k-point, without spin. A cell counts as relaxed if no force is over 0.15 eV/Å. A learned potential proposes how the ions follow a strain or a field, and directions in which it slides are pinned. That can leave one cell's modulus a fifth too high. The moduli are Voigt's averages, an upper bound. Neighbours are counted within 0.4 Å of the sum of their covalent radii but not across four-membered rings, and their means are over the atoms other than hydrogen. The mean bond length averages each kind of bond's median, and leaves out bonds to hydrogen. The formation energy is from the elements' crystals and molecules, whose runs had their own cutoff and k-meshes, with no correction. The electrons' responses are plain r²SCAN's. The spectrum is of independent electrons on a finer mesh, with the empty bands raised by HSE06's shift. The index is at 633 nm, from ε∞ in a finite field, with that spectrum's dispersion. A defect's absorption can pull a cell's index below √ε∞.", "check_against_measurements": {"summary": "Against measurements on deposited films, at their measured densities, this method's mean error, and its root-mean-square error in a change, were: Young's modulus 15% high and 31% (9 cases, and 4 with no value); index 31% high and 76% (10 cases, and 7 with no value); dielectric constant κ 4% low and 23% (13 cases, and 1 with no value). Over amorphous materials of all sorts, they were 1% high and 2% for 50 bond lengths, and 1% high and 13% for 53 coordination numbers. The index did no better than predicting no change. No formation energy or thermal conductivity was compared.", "properties": {"Young's modulus": {"bar": "missed, with an error in a change of 31%, against a bar of 22% and 143% for predicting no change", "least_change_taken_as_resolved": "37%"}, "dielectric constant κ": {"bar": "missed, with an error in a change of 23%, against a bar of 15% and 40% for predicting no change", "least_change_taken_as_resolved": "27%"}, "mean bond length": {"bar": "missed, with an error in a change of 2.7% among films, against a bar of 2% and 22% for predicting no change", "least_change_taken_as_resolved": "4%"}, "mean coordination number": {"bar": "missed, with an error in a change of 13% (15% among films), against a bar of 10% and 69% for predicting no change", "least_change_taken_as_resolved": "17%"}}, "failed": {"refractive index": "an error in a change of 76%, against a bar of 3.5% and 18% for predicting no change"}}, "density_g_per_cm3": {"mean": 2.468, "standard_error": 0.0, "cells": 6}, "youngs_modulus_gpa": {"mean": 339.282, "standard_error": 6.415, "cells": 6}, "refractive_index": {"mean": 2.836, "standard_error": 0.139, "cells": 2}, "static_dielectric_constant": {"mean": 10.675, "standard_error": 0.271, "cells": 2}, "mean_coordination": {"mean": 4.312, "standard_error": 0.023, "cells": 6}, "mean_bond_length_angstrom": {"mean": 1.645, "standard_error": 0.003, "cells": 6}, "formation_energy_ev_per_atom": {"mean": -0.097, "standard_error": 0.014, "cells": 6}, "pressure_gpa": {"mean": 3.854, "standard_error": 1.594, "cells": 6}, "reuss_lower_bound_on_youngs_modulus_gpa": 320.988, "neighbours": {"B": {"B": {"number": 2.548, "median_distance_angstrom": 1.784}, "C": {"number": 1.086, "median_distance_angstrom": 1.588}, "H": {"number": 0.07, "median_distance_angstrom": 1.277}, "N": {"number": 0.841, "median_distance_angstrom": 1.51}}, "C": {"B": {"number": 3.852, "median_distance_angstrom": 1.588}, "C": {"number": 0.13, "median_distance_angstrom": 1.556}, "H": {"number": 0.194, "median_distance_angstrom": 1.098}, "N": {"number": 0.028, "median_distance_angstrom": 1.513}}, "H": {"B": {"number": 0.529, "median_distance_angstrom": 1.277}, "C": {"number": 0.412, "median_distance_angstrom": 1.098}, "N": {"number": 0.216, "median_distance_angstrom": 1.023}}, "N": {"B": {"number": 3.354, "median_distance_angstrom": 1.51}, "C": {"number": 0.031, "median_distance_angstrom": 1.513}, "H": {"number": 0.115, "median_distance_angstrom": 1.023}}}, "notes_on_the_results": {"remarks": ["Cell 2 gave no response to a field. Its ε∞ was very uneven or far too large, as a level in the gap can make it, and is left out.", "Cell 3 gave no response to a field. The electrons didn't reach self-consistency.", "HSE06's highest filled and lowest empty levels at Γ, which may be a defect's, lie 0.95, 0.76, 0.41, 1.33 eV apart in the cells. It puts the six levels on each side of the gap 0.59 eV further apart, on average, than r²SCAN does.", "The cells' own indices are 2.693, 2.972.", "These cells' mean spectrum absorbs at the index's wavelength (α is about 100,000 cm⁻¹), so that figure is the real part."]}, "run_times": ["melt and quenches on learned NEPs in LAMMPS, and an anneal on PET-MAD-S 1.6, 6 runs (106 to 108 atoms): 6,248 to 6,884 s each on 4 vCPUs (AMD EPYC).", "r²SCAN+rVV10 relaxation in VASP, 6 runs (106 to 108 atoms): 292 to 818 s each on 16 vCPUs (AMD EPYC, Intel Xeon).", "r²SCAN response to a field in VASP, 3 runs (106 atoms): 337 to 850 s each on 16 vCPUs (AMD EPYC, Intel Xeon).", "r²SCAN+rVV10 force constants in VASP, 3 runs (106 atoms): 313 to 718 s each on 16 vCPUs (AMD EPYC).", "r²SCAN+rVV10 elastic constants in VASP, 6 runs (106 to 108 atoms): 606 to 955 s each on 16 vCPUs (AMD EPYC).", "HSE06 levels in VASP, 4 runs (106 atoms): 42 to 83 s each on 16 vCPUs (AMD EPYC).", "r²SCAN optical spectrum in VASP, 4 runs (106 atoms): 166 to 230 s each on 16 vCPUs (AMD EPYC, Intel Xeon).", "r²SCAN response to a field in VASP, with no result: 4,113 s on 16 vCPUs (AMD EPYC)."]}